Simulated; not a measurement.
{"formula": "RbH2SI", "space_group": "Pmma", "property": "Bader charges", "method": {"name": "r²SCAN+rVV10, with Bader's analysis of the density", "program": "our DFT code", "known_error": "In our tests on over 100 crystals, our DFT code's and VASP's mean charges of an element differed by 0.01 e in the median, and by about 0.3 e at most, in perchlorates, where our DFT code's match a calculation with all the electrons."}, "notes": ["A Bader charge is not an oxidation state: in a salt it's usually smaller, and in an alloy it also counts how the atoms share the space.", "Our own script averages the atoms' charges, and gives any maximum of the density on a bond between two like atoms of a non-metal or metalloid to those atoms.", "The values leave out spin–orbit coupling.", "The remaining notes are on the crystal's structure and ground state.", "The gap in r²SCAN+rVV10 is typically 20 to 30% too narrow, by our tests.", "With spin–orbit coupling a gap in r²SCAN+rVV10 is usually too narrow, so it needn't be nearer the real one than the gap without."], "caution": "The crystal's structure or ground state is in some doubt; see the notes after the results.", "structure": {"cell": {"a": 9.829, "b": 5.34, "c": 5.872}, "sites": [["Rb", "2a", 0, 0, 0], ["H", "4k", 0.25, 0.1852, 0.4207], ["S", "2e", 0.25, 0, 0.579], ["I", "2f", 0.25, 0.5, 0.0545]], "relaxed_in": "r²SCAN+rVV10", "starting_structure": "a calculated one, made by putting other elements into a structure from the Materials Project or the Crystallography Open Database and relaxing it with the learned potential PET-OMat"}, "values": {"mean_charges_e": {"Rb": 0.84, "H": 0.04, "S": -0.17, "I": -0.75}, "mean_basin_volumes_Å3": {"Rb": 30.2, "H": 6.8, "S": 34.1, "I": 57.0}}, "ground_state": {"method": "r²SCAN+rVV10", "program": "our DFT code", "energy_above_hull_meV_per_atom": 34, "magnetic_order": "none"}, "notes_on_the_results": {"notes": ["The basins leave out 12% of the cell, where the density is under 0.001 electrons per bohr³.", "The remaining notes are on the crystal's structure and ground state.", "The crystal's relaxation moved far from the starting structure."]}, "run_times": {"this_property": ["Our DFT code, r²SCAN+rVV10 single point with Bader charges (10 atoms, 120 k-points): 23 s on 4 vCPUs (Intel Xeon)."]}}